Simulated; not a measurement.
{"formula": "Ca3SiN", "space_group": "Pm-3m", "property": "magnetic ground state among collinear orders", "method": {"name": "r²SCAN", "program": "dft", "known_error": "On metals with no moment on V to Ni or in an f shell in our tests, it told rightly whether a magnet has a net moment or is an antiferromagnet in 4 of 7, gave moments to 7 of 18 that have no magnetic order, and made weak magnets' moments several times too large. Its competing phases and elements may have used any of our builds. Put on one zero, their energies agreed within 0.13 meV per atom in nine of ten, but about one magnetic run in fifty ended in another state."}, "notes": ["The moments are spins alone, and a site's is that within a sphere whose radius is about 0.4 of its atom's shortest bond."], "caution": "Some of these results are doubtful; see the notes after them.", "values": {"magnetic_order": "ferromagnetic", "kind_of_order_is_decided_in_this_method": true, "net_moment_μB_per_formula_unit": 0.59, "magnetisation_T": 0.063, "site_moments_μB": {"Si": 0.33}, "spin_polarisation_at_fermi_level_percent": -47, "list_of_orders": [{"order": "parallel spins", "energy_meV_per_magnetic_atom": 0}, {"order": "spins opposed in 1/3 of the Si–Si pairs at 4.78 Å (0.2 μB on Si)", "energy_meV_per_magnetic_atom": 2.8}, {"order": "no moments", "energy_meV_per_magnetic_atom": 8.6}]}, "structure": {"cell": {"a": 4.786}, "sites": [["Ca", "3c", 0, 0.5, 0.5], ["Si", "1a", 0, 0, 0], ["N", "1b", 0.5, 0.5, 0.5]], "relaxed_in": "r²SCAN", "starting_structure": "a calculated one from the Alexandria database"}, "ground_state": {"method": "r²SCAN", "program": "dft", "energy_above_hull_meV_per_atom": 78}, "notes_on_the_results": {"notes": ["By their coarse meshes of k-points, the list's energies can be several meV off.", "The polarisation is averaged over about 0.1 eV, and is negative since it favours the minority spin.", "DFT often gives a metal weak moments that the real one lacks, so this one's may not be real.", "This is the lowest state found from five collinear starts. The list's distances and energies, per Si, are from rougher runs with fewer k-points, on the structure relaxed from parallel spins. With the two compared states relaxed and with the full k-points, the best other state lies 7.3 meV per Si higher."]}}